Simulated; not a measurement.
{"formula": "HgFeCl14", "space_group": "C2", "property": "electric field gradients and quadrupole couplings", "method": {"name": "r²SCAN+rVV10", "program": "dft", "known_error": "These runs use the DFT code's usual PAW data, as the ground state did."}, "notes": ["The gradients are for atoms at rest. Vzz is the tensor's principal value of largest size. A coupling is the size of eQVzz/h, for the isotope's tabulated quadrupole moment Q (Stone, IAEA, INDC(NDS)-0833, 2021). A site's number counts its element's sites in the structure's order.", "Spin–orbit coupling is left out, which can move the gradients at and beside Hg. In our tests it moved some heavy elements' by next to nothing, and Bi's in Bi₂Se₃ by over half.", "We haven't compared a gradient at Hg with measurement, so the known error doesn't cover it.", "The gradients are those of the magnetic state, whose order, uneven filling of the orbitals or slight distortion can give a site a gradient or an asymmetry that the structure's symmetry forbids. Where it makes a site's atoms differ, the largest is given. An NQR line leaves out the hyperfine field of that order, which would split it.", "The remaining notes are on the crystal's structure and ground state.", "DFT overbinds the Cl₃⁻ ion. In our test of the free ion, Cl⁻ and Cl₂ bind by 1.07 eV in CCSD(T), but by 1.50 in r²SCAN and 1.29 in HSE06. So a crystal that holds it can seem more stable than it is, by about that difference for each ion. In our tests on three salts of Br₃⁻ and I₃⁻, which are measured from the solid halogens, r²SCAN and HSE06 differed by under 0.1 eV, against 0.6 to 0.7 for those of F₃⁻.", "Without a U, the gap in r²SCAN+rVV10 of a compound with moments on an open d shell can be several times too narrow.", "r²SCAN+rVV10 can choose the wrong magnetic order, or give one to a crystal that really has none."], "caution": "Some of these results are doubtful; see the notes after them.", "structure": {"cell": {"a": 12.395, "b": 13.213, "c": 7.401, "beta": 124.59}, "sites": [["Hg", "2a", 0, 0, 0], ["Fe", "2a", 0, 0.5485, 0], ["Cl", "2b", 0, 0.3622, 0.5], ["Cl", "2b", 0, 0.8672, 0.5], ["Cl", "4c", 0.0439, 0.6151, 0.2941], ["Cl", "4c", 0.076, 0.8596, 0.8618], ["Cl", "4c", 0.1809, 0.4792, 0.1084], ["Cl", "4c", 0.1823, 0.241, 0.3214], ["Cl", "4c", 0.202, 0.3616, 0.5636], ["Cl", "4c", 0.1813, 0.1238, 0.098]], "relaxed_in": "r²SCAN+rVV10", "starting_structure": "a calculated one from the Alexandria database"}, "values": {"sites": {"Hg": {"Vzz_1e21_V_per_m2": 35.1, "asymmetry": 0.06, "Vzz_axis": "at 75° to its shortest bond (to Cl)", "isotope": "201Hg", "quadrupole_coupling_size_MHz": 328, "highest_NQR_line_MHz": 164}, "Fe": {"Vzz_1e21_V_per_m2": 2.63, "asymmetry": 0.23}, "Cl1": {"Vzz_1e21_V_per_m2": 60.9, "asymmetry": 0.01, "isotope": "35Cl", "quadrupole_coupling_size_MHz": 120, "highest_NQR_line_MHz": 60.2}, "Cl2": {"Vzz_1e21_V_per_m2": 61.0, "asymmetry": 0.03, "isotope": "35Cl", "quadrupole_coupling_size_MHz": 120, "highest_NQR_line_MHz": 60.2}, "Cl3": {"Vzz_1e21_V_per_m2": 16.8, "asymmetry": 0.34, "isotope": "35Cl", "quadrupole_coupling_size_MHz": 33.1, "highest_NQR_line_MHz": 16.9}, "Cl4": {"Vzz_1e21_V_per_m2": 23.2, "asymmetry": 0.83, "isotope": "35Cl", "quadrupole_coupling_size_MHz": 45.7, "highest_NQR_line_MHz": 25.4}, "Cl5": {"Vzz_1e21_V_per_m2": 16.9, "asymmetry": 0.37, "isotope": "35Cl", "quadrupole_coupling_size_MHz": 33.4, "highest_NQR_line_MHz": 17.1}, "Cl6": {"Vzz_1e21_V_per_m2": 61.2, "asymmetry": 0.05, "isotope": "35Cl", "quadrupole_coupling_size_MHz": 121, "highest_NQR_line_MHz": 60.5}, "Cl7": {"Vzz_1e21_V_per_m2": -27.4, "asymmetry": 0.48, "isotope": "35Cl", "quadrupole_coupling_size_MHz": 54.2, "highest_NQR_line_MHz": 28.1}, "Cl8": {"Vzz_1e21_V_per_m2": 23.1, "asymmetry": 0.96, "isotope": "35Cl", "quadrupole_coupling_size_MHz": 45.7, "highest_NQR_line_MHz": 26.1}}}, "ground_state": {"method": "r²SCAN+rVV10", "program": "dft", "energy_above_hull_meV_per_atom": 147, "magnetic_order": "antiferromagnetic"}, "notes_on_the_results": {"notes": ["Where the asymmetry is near 1, Vzz's sign and axis say little.", "The remaining notes are on the crystal's structure and ground state.", "The crystal's relaxation moved far from the starting structure.", "Started from a learned potential's guess instead, DFT relaxes the crystal into another form, with space group C2 and 30.15 Å³ per atom, which is 8 meV per atom lower, and which the energy above the hull doesn't count.", "The spins lie 7.4 Å or more apart and hardly couple, so they would be paramagnetic at all but the lowest temperatures."]}, "run_times": {"this_property": ["r²SCAN+rVV10 single point with electric field gradients (32 atoms, 45 k-points, spin-polarised): 47 s on 16 vCPUs (Intel Xeon)."]}}